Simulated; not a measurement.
{"title": "GeCl₂ leaving (*Si)GeCl₃, on Si₀.₅Ge₀.₅(100)-(2×1), with one Cl on each dimer atom (after 2 HCl), at site 5", "sort": "elimination of a divalent product", "process": "chemical etching, by neutral molecules or atoms in a vacuum, with no ions, light or solvent", "equation": "(*Si)GeCl₃ → *SiCl + GeCl₂(g)", "notation": "A star marks an atom that is bound to the rest of the solid, a dot a dangling bond, and (g) one molecule or atom in the gas.", "surface": "Si₀.₅Ge₀.₅(100)-(2×1), with one Cl on each dimer atom. The surface had already been through (*Ge)(*Si)(*SiCl)GeCl + HCl(g) → (*Ge)(*Si)GeCl₂ + *SiHCl. Then came (*Ge)(*Si)GeCl₂ + HCl(g) → (*Si)GeCl₃ + *GeH. Each earlier step gave the lowest such product that a search found, whatever its barrier.", "series": [{"series": "A surface atom hands back one end group and leaves with two (the atom's end groups: Cl₃; the atom's bonds to the solid: 1; the earlier steps: 2 × HCl; the group that moves: Cl)", "what_changes": "the surface and its site", "here": "Si₀.₅Ge₀.₅(100)-(2×1), with one Cl on each dimer atom; site 5; (*Si)GeCl₃"}], "method": {"slab": "The slab was cut from the bulk crystal, with 7 atomic layers and an H-capped back. The lowest 2 layers and their H are held. For this record DFT relaxed all but the 32 held atoms of the slab's 84 (Ge₂₈Si₂₈H₁₈Cl₁₀), in a periodic cell of 11.07 by 11.07 Å at 90° (1.22 nm²) that is 27.5 Å high. The cell's sides and the held atoms' places were set beforehand, with our DFT code, another plane-wave PAW code.", "dft": "Plane-wave PAW DFT in VASP 6.6.1, with a cutoff of 500 eV, a 2×2 mesh of k-points shifted from Γ by 0.5 and 0.5 of a step, Gaussian smearing of 0.01 eV and a dipole correction. Each gas is one molecule in a box, at the same cutoff. The PAW datasets are VASP's Cl_h, Ge_GW, Ge_d, H_GW and Si, whose projectors are applied in real space on slabs. Of an element's two, the one with the d shell as valence is for its atoms in the bonds that the search named, those that leave, those bound to N, O or F before the step, and a gas's. Structures were converged on r²SCAN+rVV10's own forces, to 0.03 eV/Å unless a doubt says otherwise, by our optimiser, in which a learned potential only chooses the next point. Each energy is then a single point from a fresh start, with its total moment held at a whole number. Where a closed shell on a slab had orbitals that polarise easily, or a narrow gap, a start with opposed moments was tried too, and a triplet if that won, if the gap was narrow or, in r²SCAN+rVV10, if one atom had filled and empty levels close together. A molecule with a small gap was tried at other total moments. Other methods began from r²SCAN+rVV10's moments, and on a slab kept an open shell's total. The lowest state is given, and that search can miss a lower one. The values in HSE06-D3(BJ), rev-vdW-DF2 and RPBE are such single points on r²SCAN+rVV10's structures, and not those methods' own minima or saddles. RPBE has no dispersion term, so can put a state that dispersion binds, as it does a large adsorbed molecule, far too high. Short launches in RPBE start each run, seed its spins, and print the charges of r²SCAN+rVV10's orbitals, which they then hold still. Their energies and forces, of which VASP can warn, aren't used. HSE06's exact exchange is on VASP's coarser grid (PRECFOCK = Fast), which by an estimate puts about 1% of such cases off by 0.02 to 0.05 eV, or over 10% of a small value.", "search": "Paths were searched with the potential PET-MAD (PET-MAD-S 1.6, learned from r²SCAN without spin), with D3(BJ) added. From 3 choices of reacting atoms it relaxed 97 poses with the bonds half made, tried to climb from 3 of them to saddles, and drove the bonds from 10 other starts, and found 9 paths, repeats included. 5 of the lowest paths were then tried in DFT. The record gives the lowest, preferring those without side reactions. Each saddle has a negative curvature in DFT, and was followed down on both sides. A lower path, or another reaction altogether, may exist. Beside those counts, a second search from 23 new starts, with another learned potential, offered DFT two further paths. The lowest product was also sought by a second search, from new starts.", "clusters": "A value “on a cluster” is the slab's in HSE06-D3(BJ), plus the named method's less HSE06-D3(BJ)'s on H13Cl3Ge2Si6, which is cut from each structure around the reacting atoms, with H on its 12 cut bonds. A gas is its own cluster. Those runs are PySCF's, all-electron and scalar-relativistic (X2C), with density fitting and no counterpoise correction. The functionals are in x2c-TZVPPall with added diffuse functions, and the VV10 and rVV10 terms are evaluated on densities that were converged without them. Whatever the cluster leaves out, such as most of a molecule's binding by dispersion, stays the hybrid's. As a test of the cut, the change from r²SCAN+rVV10 to HSE06-D3(BJ) in the barrier differs by 0.02 eV between cluster and slab, or 3% of that value. In six steps of deposition, ωB97M-V's values on a cluster lay a mean 0.07 eV (6%) from its values on the whole slab in our DFT code, mostly binding more, and 0.19 eV (25%) for one adsorption.", "zero_point_terms": "They are harmonic, from the vibrations of 8 atoms at and around the reacting bonds, with all the others held. DFT's are from central differences of 0.03 Å, which soften the turning of an X–H, so that a free H₂'s or HF's reads up to about 200i cm⁻¹. "}, "known_errors": ["Against seven measured activation energies of eliminations from silanes, halodisilanes and germanes in the gas, r²SCAN+rVV10 with zero-point terms was off by 0.18 eV on average (8%), and missed our mark on the changes between like reactions (0.28 eV off, or about 100% of their mean size). On those molecules ωB97M-V (7%) and CCSD(T) (5%) met our marks. Taking SiF₂, SiCl₂, GeCl₂ or GeBr₂ out of a whole dimer on a perfect (100) terrace needed about twice the energy that their measured desorption temperatures imply (2.1 eV or 93% more, for an assumed prefactor of 10¹⁴ per second), which missed our mark, so a real face probably loses them by another route. These checks, and any counts of repeated searches, are from calculations in our DFT code, another code. The quickest 26 of 28 steps that were searched afresh in both codes had the same sort of outcome, though in one a search found only a part of the path. Their r²SCAN+rVV10 barriers and other energies differed by a mean 0.018 eV (under 2%), and by at most 0.05 eV but for two reaction energies (0.13 and 0.28 eV), whose searches probably found different products. The other 2 weren't compared.", "In a random 44 steps with a whole barrier, a harder search from another seed moved that by a mean 0.04 eV (3%), and lowered no highest saddle by over 0.05 eV, but in two it found only a barrier 0.3 or 0.5 eV (5 or 48%) higher. Of eight with a partial or stray path, it lowered one by 1.05 eV (75% of those barriers' mean). Of 11 with no barrier, it gave a saddle in one. ", "Energies are electronic ones, extrapolated to no smearing, with no zero-point, thermal or entropy terms and no spin–orbit coupling. They hold for this slab and coverage, and the slab's size wasn't varied for this case.", "A surface that earlier steps prepared may not be in its lowest form. ", "The earlier steps leave the group in a pit, where its neighbours' new atoms can press on it, and its leaving relieves that strain. "], "doubts": ["The alloy is one random arrangement, with each layer half Ge and every dimer Si–Ge, whereas Ge gathers at a real face.", "Some of these results are doubtful; see the notes after them."], "reacting_bonds": {"mechanism_searched": "The reacting Ge atom hands Cl to the Si atom below it, and leaves.", "site_and_mechanism": "directly", "bonds_to_form": ["Si43–Cl78"], "bonds_to_break": ["Ge54–Cl78", "Ge54–Si43"]}, "outcome": "One saddle was found on the path.", "values": [{"quantity": "barrier", "definition": "The energy of the saddle less that of the surface before the step.", "eV": {"r²SCAN+rVV10": 0.86, "HSE06-D3(BJ)": 0.92, "rev-vdW-DF2": 0.63, "RPBE": 0.61, "ωB97M-V on a cluster": 1.0}, "agreement": "The slab's 3 methods with dispersion span 0.29 eV, or 34% of r²SCAN+rVV10's value.", "zero_point_term_to_add_eV": {"r²SCAN+rVV10": -0.03}}, {"quantity": "reverse barrier", "definition": "The energy of the saddle less that of the path's end.", "eV": {"r²SCAN+rVV10": 0.99, "HSE06-D3(BJ)": 1.08, "rev-vdW-DF2": 1.0, "RPBE": 1.65, "ωB97M-V on a cluster": 1.31}, "agreement": "The slab's 3 methods with dispersion span 0.09 eV, or 9% of r²SCAN+rVV10's value.", "zero_point_term_to_add_eV": {"r²SCAN+rVV10": 0.0}}, {"quantity": "reaction energy", "definition": "The energy of the products apart less that of the surface before the step. It's negative where the step releases energy. The surface after was relaxed from this path's end, and may not be in its lowest form.", "eV": {"r²SCAN+rVV10": 0.21, "HSE06-D3(BJ)": 0.33, "rev-vdW-DF2": -0.04, "RPBE": -1.4, "ωB97M-V on a cluster": 0.09}, "agreement": "The slab's 3 methods with dispersion disagree on the sign, and span 0.37 eV, or 176% of r²SCAN+rVV10's value. RPBE, without dispersion, has the opposite sign to r²SCAN+rVV10.", "zero_point_term_to_add_eV": {"r²SCAN+rVV10": -0.04}}, {"quantity": "reaction energy before anything leaves", "definition": "The energy of the path's end less that of the surface before the step.", "eV": {"r²SCAN+rVV10": -0.13, "HSE06-D3(BJ)": -0.16, "rev-vdW-DF2": -0.37, "RPBE": -1.04, "ωB97M-V on a cluster": -0.31}, "agreement": "The slab's 3 methods with dispersion agree on the sign, and span 0.24 eV, or 185% of r²SCAN+rVV10's value. RPBE, without dispersion, has the same sign as r²SCAN+rVV10.", "zero_point_term_to_add_eV": {"r²SCAN+rVV10": -0.03}}, {"quantity": "desorption energy of what leaves", "definition": "The energy of the products apart less that of the path's end. It includes the surface's relaxation afterwards, and no barrier to it was searched for.", "eV": {"r²SCAN+rVV10": 0.34, "HSE06-D3(BJ)": 0.49, "rev-vdW-DF2": 0.33, "RPBE": -0.36, "ωB97M-V on a cluster": 0.41}, "agreement": "The slab's 3 methods with dispersion agree on the sign, and span 0.16 eV, or 47% of r²SCAN+rVV10's value. RPBE, without dispersion, has the opposite sign to r²SCAN+rVV10.", "zero_point_term_to_add_eV": {"r²SCAN+rVV10": -0.01}}], "rate_constants": {"about": "log₁₀ of rates in s⁻¹ over one saddle at one site, by harmonic transition-state theory. Each takes its method's energies, and r²SCAN+rVV10's quantum vibrations of the atoms that the zero-point terms cover, with those under 50 cm⁻¹ raised to that. The spread is that of the methods with dispersion. It isn't the whole error, since tunnelling, other paths, anharmonic motion and the other atoms' entropy are left out. None is given where a barrier is too low for the theory, or from a molecule that the method binds by under 3kT. They haven't been checked against measurements, and aren't rates of growth or etching.", "tables": [{"of": "From the surface before the step over the saddle.", "rates": [{"celsius": 25, "log10_per_second": {"r²SCAN+rVV10": -1.5, "HSE06-D3(BJ)": -2.4, "rev-vdW-DF2": 2.4, "RPBE": 2.7, "ωB97M-V on a cluster": -3.8}, "spread_in_decades": 6.2}, {"celsius": 250, "log10_per_second": {"r²SCAN+rVV10": 4.7, "HSE06-D3(BJ)": 4.2, "rev-vdW-DF2": 6.9, "RPBE": 7.1, "ωB97M-V on a cluster": 3.4}, "spread_in_decades": 3.5}, {"celsius": 600, "log10_per_second": {"r²SCAN+rVV10": 8.0, "HSE06-D3(BJ)": 7.7, "rev-vdW-DF2": 9.4, "RPBE": 9.4, "ωB97M-V on a cluster": 7.2}, "spread_in_decades": 2.2}]}, {"of": "Backwards from the path's end over the saddle.", "rates": [{"celsius": 25, "log10_per_second": {"r²SCAN+rVV10": -5.5, "HSE06-D3(BJ)": -7.0, "rev-vdW-DF2": -5.7, "RPBE": null, "ωB97M-V on a cluster": -11.0}, "spread_in_decades": 5.5}, {"celsius": 250, "log10_per_second": {"r²SCAN+rVV10": 1.6, "HSE06-D3(BJ)": 0.8, "rev-vdW-DF2": 1.5, "RPBE": null, "ωB97M-V on a cluster": -1.5}, "spread_in_decades": 3.1}, {"celsius": 600, "log10_per_second": {"r²SCAN+rVV10": 5.4, "HSE06-D3(BJ)": 4.9, "rev-vdW-DF2": 5.4, "RPBE": null, "ωB97M-V on a cluster": 3.6}, "spread_in_decades": 1.8}]}]}, "notes": ["A separate search over sites and conformers found no product of this equation alone that lies more than 0.05 eV below this path's."], "states": {"about": "All of these are r²SCAN+rVV10's, unless a key names another method. An atom's number is its place in the cell, and a bonded neighbour is any atom within about 1.3 times the sum of the covalent radii, which at a saddle can be a mere contact. Energies count from the surface before the step, with any arriving gas far away. An imaginary wavenumber is from DFT's curvature along a direction that the optimiser's model gave, so its size is roughly a lower limit. A slab's gap and edges are those of the whole thin slab at its k-points, surface states and underside included, so they aren't the material's own. Those points omit Γ, so they can overstate even the slab's gap, and serve only to compare states. Where a molecule has no bound empty level, its LUMO is a state of its box. The dipole is the whole cell's, and is positive where its positive end is on top. Bader's charges are left out where their basins were doubtful, and on a slab with covalent bonds between like atoms, where their signs can mislead. Hirshfeld's are on another scale, and are usually several times smaller. ", "in_order": [{"state": "the surface before the step", "is": "a minimum", "energy_eV": 0.0, "lengths_Å": {"Si43–Cl78": 3.45, "Ge54–Cl78": 2.16, "Ge54–Si43": 2.45}, "bonded_neighbours_Å": {"Si43": "Si51 2.39, Si34 2.41, Si35 2.42, Ge54 2.45", "Ge54": "Cl81 2.15, Cl78 2.16, Cl83 2.16, Si43 2.45", "Cl78": "Ge54 2.16"}, "hirshfeld_charges_e": {"Si43": 0.03, "Ge54": 0.29, "Cl78": -0.1}, "gap_eV": {"r²SCAN+rVV10": 1.64, "HSE06-D3(BJ)": 2.05}, "band_edges_from_the_vacuum_eV": {"r²SCAN+rVV10": {"highest_filled": -6.36, "lowest_empty": -4.73}, "HSE06-D3(BJ)": {"highest_filled": -6.65, "lowest_empty": -4.6}}, "dipole_e_Å": -0.91}, {"state": "the path's start", "is": "a minimum", "energy_eV": 0.0, "lengths_Å": {"Si43–Cl78": 3.45, "Ge54–Cl78": 2.15, "Ge54–Si43": 2.44}}, {"state": "the saddle", "is": "a saddle", "energy_eV": 0.86, "lengths_Å": {"Si43–Cl78": 2.29, "Ge54–Cl78": 2.66, "Ge54–Si43": 2.66}, "angles_deg": {"Ge54–Cl78–Si43": 65, "Ge54–Si43–Cl78": 64}, "bonded_neighbours_Å": {"Si43": "Cl78 2.29, Si51 2.35, Si34 2.43, Si35 2.51", "Ge54": "H82 1.92, Cl81 2.16, Cl83 2.17, Cl78 2.66", "Cl78": "Si43 2.29, Ge54 2.66"}, "hirshfeld_charges_e": {"Si43": 0.07, "Ge54": 0.28, "Cl78": -0.07}, "gap_eV": {"r²SCAN+rVV10": 1.38, "HSE06-D3(BJ)": 1.81}, "dipole_e_Å": -0.9, "other_bonds_since_the_reactants": "Ge54–H82 formed"}, {"state": "the path's end", "is": "a minimum", "energy_eV": -0.13, "lengths_Å": {"Si43–Cl78": 2.09, "Ge54–Cl78": 3.59, "Ge54–Si43": 4.81}, "bonded_neighbours_Å": {"Si43": "Cl78 2.09, Si51 2.34, Si34 2.36, Si35 2.42", "Ge54": "Cl81 2.18, Cl83 2.20", "Cl78": "Si43 2.09"}, "hirshfeld_charges_e": {"Si43": 0.1, "Ge54": 0.3, "Cl78": -0.03}, "gap_eV": {"r²SCAN+rVV10": 1.66, "HSE06-D3(BJ)": 2.08}, "dipole_e_Å": -1.04}, {"state": "the surface after the step", "is": "a minimum", "lengths_Å": {"Si43–Cl78": 2.09}, "bonded_neighbours_Å": {"Si43": "Cl78 2.09, Si51 2.34, Si34 2.36, Si35 2.42", "Cl78": "Si43 2.09"}, "hirshfeld_charges_e": {"Si43": 0.1, "Cl78": -0.04}, "gap_eV": {"r²SCAN+rVV10": 1.67, "HSE06-D3(BJ)": 2.09}, "band_edges_from_the_vacuum_eV": {"r²SCAN+rVV10": {"highest_filled": -6.29, "lowest_empty": -4.62}, "HSE06-D3(BJ)": {"highest_filled": -6.58, "lowest_empty": -4.49}}, "dipole_e_Å": -0.85}, {"state": "the leaving gas", "is": "a molecule of GeCl₂", "bonded_neighbours_Å": {"Ge54": "Cl83 2.18, Cl81 2.18"}, "hirshfeld_charges_e": {"Ge54": 0.36}, "homo_lumo_gap_eV": {"r²SCAN+rVV10": 3.6, "HSE06-D3(BJ)": 4.35}}]}, "structures": {"about": "Positions in Å of the reacting groups and the atoms that hold them, with the vacuum along +z. The minima and saddles are r²SCAN+rVV10's. The slab is periodic in its plane, so two bonded atoms may be printed a cell apart.", "the path's start": "Si34 5.57 8.31 12.73; Si35 2.74 10.98 12.52; Si43 4.22 9.81 14.04; Si51 5.09 11.72 15.17; Ge54 3.74 8.72 16.18; Cl78 5.79 8.47 16.81; Cl81 2.80 9.98 17.64; H82 1.27 9.78 15.40; Cl83 2.92 6.77 16.59", "the saddle": "Si34 5.55 8.35 12.65; Si35 2.78 10.94 12.59; Si43 4.31 9.76 14.19; Si51 5.11 11.72 15.22; Ge54 2.70 9.56 16.29; Cl78 5.04 8.38 15.86; Cl81 2.60 10.95 17.94; H82 0.89 9.88 15.72; Cl83 2.00 7.77 17.30", "the path's end": "Si34 5.61 8.35 12.57; Si35 2.74 10.94 12.51; Si43 4.34 9.80 13.93; Si51 5.11 11.65 15.14; Ge54 2.22 10.30 18.23; Cl78 3.94 8.58 15.59; Cl81 0.67 11.10 19.54; H82 1.08 10.10 15.96; Cl83 1.76 8.15 18.39"}, "notes_on_the_results": {"doubts": ["The layer is crowded, with a Cl of the reacting atom 3.11 Å from another atom's, and the energies include that strain or its relief."]}, "run_times": ["search for the lowest product with the learned potential PET-MAD and D3(BJ), 3 runs (82 to 84 atoms): 149 to 220 s each on 16 vCPUs (AMD EPYC, Intel Xeon).", "relaxations with the learned potential PET-MAD and D3(BJ) (84 atoms): 187 s on 8 vCPUs (AMD EPYC).", "search for the step's paths with the learned potential PET-MAD and D3(BJ) (84 atoms): 490 s on 16 vCPUs (AMD EPYC).", "starts for a second search with the learned potential PET-MAD and D3(BJ) (84 atoms): 293 s on 8 vCPUs (AMD EPYC).", "searches for saddles and their ends with a learned potential, and not DFT (84 atoms): 26 s on one shared H100.", "single points on a second search's paths with the learned potential PET-MAD and D3(BJ) (84 atoms): 55 s on 4 vCPUs (AMD EPYC).", "first guesses at the step's saddles with the learned potential PET-MAD and D3(BJ) (84 atoms): 185 s on 16 vCPUs (Intel Xeon).", "relaxations with a learned potential, and not DFT (81 atoms): 13 s on one shared H100.", "checks of the proposed structures with the learned potential PET-MAD and D3(BJ) (84 atoms): 26 s on 8 vCPUs (Intel Xeon).", "single points of a molecule or a capped cluster in HSE06-D3(BJ), ωB97M-V, r²SCAN+rVV10, in a triple-zeta basis, in PySCF, 3 runs (24 atoms): 288 to 337 s each on 16 vCPUs (AMD EPYC).", "single points of a molecule or a capped cluster in HSE06-D3(BJ), ωB97M-V, r²SCAN+rVV10, in a triple-zeta basis, in PySCF, 2 runs (3 to 21 atoms): 18 to 178 s each on 8 vCPUs (AMD EPYC)."]}